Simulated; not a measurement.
{"formula": "IrPdPt6", "space_group": "P4/mmm", "property": "relaxed structure and formation energy", "method": {"name": "r²SCAN", "program": "dft", "known_error": "On alloys and other crystals with few anions or none in our tests, it missed measured formation enthalpies by 0.05 eV per atom and volumes by 1.5% on average. Its competing phases and elements may have used any of our builds. Put on one zero, their energies agreed within 0.13 meV per atom in nine of ten, but about one magnetic run in fifty ended in another state."}, "notes": ["A learned potential took the relaxation's first steps, and DFT finished it. No distortion of lower symmetry was looked for, except any that an order of spins or orbitals brings, so the crystal may be unstable against one.", "The hull is built from a list of measured and predicted phases of these elements, in the same method. Most of those were relaxed by a learned potential and then loosely by DFT, which in a few left the potential's cell as it was.", "In our tests the cohesive energies of 22 transition metals missed by 0.4 eV per atom on average, and a compound carries its elements' errors in proportion.", "The states at the Fermi level are averaged over about 0.1 eV.", "A label such as Pt1 counts that element's sites, in the structure's order.", "The formation energy is relative to fcc Ir, fcc Pd (ferromagnetic in r²SCAN, unlike the real metal; the moments lower that metal by about 10 meV per Pd atom) and fcc Pt.", "Our list of phases has no other structure of this formula, so none was compared.", "The calculation leaves out spin–orbit coupling, which is strong on Ir, and can change or remove the moments, and with them the order and any gap."], "caution": "Some of these results are doubtful; see the notes after them.", "values": {"formation_energy_eV_per_atom": 0.022, "energy_above_hull_meV_per_atom": 37, "cohesive_energy_eV_per_atom": 5.64, "band_gap_eV": 0.0, "states_at_fermi_level_per_eV_per_atom": 1.42, "unenhanced_sommerfeld_coefficient_mJ_per_K2_per_mol_of_atoms": 3.35, "density_g_per_cm3": 20.18, "volume_Å3_per_atom": 15.11, "magnetic_order": "ferromagnetic", "kind_of_order_is_decided_in_this_method": true, "net_moment_μB_per_formula_unit": 2.35, "dimensions_of_bonding": 3, "is_polar": false, "nearest_neighbours_Å": {"Ir–Pt": 2.76, "Pt–Pt": 2.76, "Pd–Pt": 2.78}, "neighbours": {"Ir": "12 Pt (8 at 2.76 and 4 at 2.78 Å) [cuboctahedron]", "Pd": "12 Pt (4 at 2.78 and 8 at 2.79 Å) [cuboctahedron]", "Pt1": "8 Pt at 2.76 Å and 4 Ir at 2.78 Å [cuboctahedron]", "Pt2": "4 Pd at 2.78 Å and 8 Pt at 2.79 Å [cuboctahedron]", "Pt3": "2 Ir at 2.76 Å, 8 Pt (2 at 2.76, 4 at 2.78 and 2 at 2.79 Å) and 2 Pd at 2.79 Å [cuboctahedron]"}, "shortest_distances_of_other_pairs_Å": {"Ir–Pd": 3.92, "Ir–Ir": 3.93, "Pd–Pd": 3.93}, "lowest_mixture_of_other_formulas": [{"formula": "PdPt3", "space_group": "Cmmm", "share_of_atoms": 0.5, "formation_energy_eV_per_atom": -0.03, "structure_is_from": "Alexandria"}, {"formula": "Pt", "share_of_atoms": 0.375}, {"formula": "Ir", "share_of_atoms": 0.125}], "energy_above_that_mixture_meV_per_atom": 37}, "structure": {"cell": {"a": 3.926, "c": 7.841}, "sites": [["Ir", "1a", 0, 0, 0], ["Pd", "1b", 0, 0, 0.5], ["Pt", "1c", 0.5, 0.5, 0], ["Pt", "1d", 0.5, 0.5, 0.5], ["Pt", "4i", 0, 0.5, 0.2469]], "relaxed_in": "r²SCAN", "before_relaxation": {"source": "a calculated one from the Alexandria database", "space_group": "P4/mmm", "cell": {"a": 3.969, "c": 7.85}, "sites": [["Ir", "1a", 0, 0, 0], ["Pd", "1b", 0, 0, 0.5], ["Pt", "1c", 0.5, 0.5, 0], ["Pt", "1d", 0.5, 0.5, 0.5], ["Pt", "4i", 0, 0.5, 0.2466]]}}, "notes_on_the_results": {"notes": ["DFT often gives a metal weak moments that the real one lacks, so this one's may not be real.", "Its bands and formation energy have no values with spin–orbit coupling, since the further runs for that didn't find the crystal's magnetic state again. Those runs have no gap, with the coupling or without it."]}, "run_times": {"relaxation_and_ground_state": ["The learned potential PET-MAD, first guess at the structure, which DFT may not use (8 atoms): 14 s on 4 vCPUs (AMD EPYC).", "r²SCAN single point, 10 runs (8 atoms): from 8 s (294 k-points, light settings) to 34 s (810 k-points, spin-polarised) on 4 vCPUs (AMD EPYC), summing to 2.8 min.", "r²SCAN relaxation, 3 runs (8 atoms, spin-polarised, 4 steps): from 13 s (294 k-points) to 18 s (810 k-points) on 16 vCPUs (AMD EPYC), summing to 45 s.", "r²SCAN single point with band energies (8 atoms, 810 k-points, bands at 186 k-points, spin-polarised): 23 s on 16 vCPUs (AMD EPYC).", "r²SCAN single point with density of states, 2 runs (8 atoms, 144 k-points, 1,152-point k-mesh for the density of states, spin-polarised): 25 to 28 s each on 4 vCPUs (AMD EPYC).", "r²SCAN+SOC single point with density of states (8 atoms, 144 k-points, 1,152-point k-mesh for the density of states): 35 s on 16 vCPUs (AMD EPYC).", "Together these used 43 vCPU-minutes."]}}